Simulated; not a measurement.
{"formula": "Rb2CaCeS4", "space_group": "P2/m", "property": "refractive index and optical absorption", "method": {"name": "r²SCAN+rVV10 by independent particles, moved to HSE06's gap, without excitons, local fields, phonons or spin–orbit coupling", "program": "dft", "known_error": "In our tests on 54 crystals with direct gaps over 1.2 eV, it missed the refractive index measured below the gap by 3% on average, while Abbe numbers were about a quarter too high, and absorption near the edge was often only half the measured."}, "notes": ["r²SCAN+rVV10 misplaces the f levels of Ce, so the transitions from or to them are unreliable.", "The onsets share the error of HSE06's gap. In our three tests on gaps that end in an empty f level, HSE06 without spin–orbit coupling lay 0 to 1.1 eV above the measured optical gap.", "Coordinates of k are in the reciprocal axes of the conventional cell.", "The remaining notes are on the crystal's structure and ground state.", "r²SCAN leaves the 4f electron of trivalent Ce at the Fermi level, which can make an insulator a metal. A partly filled 4f shell has several states in r²SCAN, and a calculation can end in one that is up to 0.1 eV per atom above the lowest.", "The gap in r²SCAN+rVV10 is typically 20 to 30% too narrow, by our tests."], "caution": "Some of these results are doubtful; see the notes after them.", "values": {"refractive_index_at_long_wavelengths": 2.16, "electronic_permittivity": 4.66, "refractive_index_at_589_nm": 2.33, "refractive_index_at_589_nm_by_polarisation": {"at 36° from c": 2.16, "along b": 2.38, "at 19° from a": 2.44}, "birefringence_at_long_wavelengths": 0.185, "birefringence_at_589_nm": 0.28, "abbe_number": null, "onset_of_direct_absorption_at_1_per_μm_eV": 2.55, "onset_above_band_gap_eV": 0.43, "onset_of_direct_absorption_at_10_per_μm_eV": 3.03, "direct_absorption_at_589_nm_per_μm": 0, "efficiency_of_an_ideal_solar_cell_0.5_μm_thick_by_direct_absorption_percent": 9.8}, "structure": {"cell": {"a": 7.096, "b": 4.169, "c": 7.936, "beta": 107.49}, "sites": [["Rb", "1a", 0, 0, 0], ["Rb", "1e", 0.5, 0.5, 0], ["Ca", "1f", 0, 0.5, 0.5], ["Ce", "1g", 0.5, 0, 0.5], ["S", "2m", 0.2464, 0, 0.6939], ["S", "2n", 0.2782, 0.5, 0.3054]], "relaxed_in": "r²SCAN+rVV10", "starting_structure": "a calculated one from the Alexandria database"}, "ground_state": {"method": "r²SCAN+rVV10", "program": "dft", "energy_above_hull_meV_per_atom": 4, "magnetic_order": "none"}, "notes_on_the_results": {"notes": ["Every transition is moved up by 1.15 eV, which makes the least direct gap 2.36 eV, as in HSE06. The band gap in HSE06 is 2.12 eV, and without phonons nothing is absorbed between the two.", "The transition across r²SCAN+rVV10's least direct gap, at the zone-boundary point k = (0.5, 0, −0.5), is forbidden or nearly so: its Kane energy 2|p|²/m is under 0.01 eV. No transition at that point up to 3.0 eV higher has a mean Kane energy of 1 eV.", "Some polarisation reaches 1 per μm at 2.49 eV, and at 2.77 eV all of them do, a spread of 0.27 eV. The first polarisation lies along b and the last at 28° from c, 90° apart.", "Up to 9 eV, the mean ε₂, smoothed by 0.1 eV, has peaks of 3.9 at 3.3 eV and 3.2 at 4.8 eV.", "The mean index rises by 0.2563 from 656 to 486 nm, for an Abbe number of 5.2, which doesn't count, since the crystal absorbs at or near those wavelengths.", "Sunlight (AM1.5G) offers 12.2 mA/cm² above the band gap of 2.12 eV, of which a film 500 nm thick on a mirror, with no reflection at its front, absorbs 5.9 by direct transitions. With only the radiative loss of a perfect absorber with that gap, a film's efficiency would be 9.8%.", "Spin–orbit coupling, which is left out, narrows the least direct gap by 0.11 eV, and may move the onsets by as much.", "The remaining notes are on the crystal's structure and ground state.", "Its Ce comes out tetravalent, with no moment, which is doubtful in a compound without N, O, F or Cl: in our tests Ce was trivalent in all 30 such compounds that had a gap and a measured structure, though most of their formulas ask for that. So the real crystal, if it exists, may have moments on Ce, and then a narrower gap or none, whatever the method's usual error."]}, "run_times": {"this_property": ["HSE06 single point with band energies (8 atoms, 72 k-points, bands at 5 k-points): 1.9 min on 16 vCPUs (AMD EPYC).", "r²SCAN+rVV10 single point with independent-particle optics (8 atoms, 80 k-points, 90 bands, k·p interpolation between the k-points): 72 s on 4 vCPUs (AMD EPYC).", "r²SCAN+rVV10 single point with independent-particle optics (8 atoms, 80 k-points, 1 k-point for the optics, 30 empty bands): 36 s on 4 vCPUs (AMD EPYC).", "Together these used 37 vCPU-minutes."]}}